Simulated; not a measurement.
{"formula": "TiNi4Zn3", "space_group": "Pmma", "property": "Bader charges", "method": {"name": "r²SCAN, with Bader's analysis of the density", "program": "our DFT code", "known_error": "In our tests on over 100 crystals, our DFT code's and VASP's mean charges of an element differed by 0.01 e in the median, and by about 0.3 e at most, in perchlorates, where our DFT code's match a calculation with all the electrons."}, "notes": ["Sites are numbered by element in the order of the structure's list, and are given only where an element's atoms differ by 0.05 e or more.", "A Bader charge is not an oxidation state: in a salt it's usually smaller, and in an alloy it also counts how the atoms share the space.", "Our own script averages the atoms' charges, and gives any maximum of the density on a bond between two like atoms of a non-metal or metalloid to those atoms.", "Electrons between the atoms, as in an electride, count as an atom's unless the density has a maximum there."], "structure": {"cell": {"a": 8.348, "b": 5.389, "c": 4.246}, "sites": [["Ti", "2a", 0, 0, 0], ["Ni", "4h", 0, 0.2544, 0.5], ["Ni", "4k", 0.25, 0.2566, 0.0872], ["Zn", "2b", 0, 0.5, 0], ["Zn", "2e", 0.25, 0, 0.5708], ["Zn", "2f", 0.25, 0.5, 0.5827]], "relaxed_in": "r²SCAN", "starting_structure": "a calculated one from the Alexandria database"}, "values": {"mean_charges_e": {"Ti": 1.4, "Ni": -0.46, "Zn": 0.15}, "charges_of_unlike_sites_e": {"Zn1": 0.05, "Zn2": 0.13, "Zn3": 0.27}, "mean_basin_volumes_Å3": {"Ti": 9.4, "Ni": 12.9, "Zn": 11.6}}, "ground_state": {"method": "r²SCAN", "program": "our DFT code", "energy_above_hull_meV_per_atom": 16, "magnetic_order": "none"}, "run_times": {"this_property": ["Our DFT code, r²SCAN single point with Bader charges (16 atoms, 480 k-points): 15 s on 16 vCPUs (AMD EPYC)."]}}